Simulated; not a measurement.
{"formula": "Pt2ZnGa", "space_group": "P4/mmm", "property": "electric field gradients and quadrupole couplings", "method": {"name": "r²SCAN", "program": "dft", "known_error": "These runs use's own PAW data, which differ from the ground state's."}, "notes": ["The gradients are for atoms at rest. Vzz is the tensor's principal value of largest size. A coupling is the size of eQVzz/h, for the isotope's tabulated quadrupole moment Q (Stone, IAEA, INDC(NDS)-0833, 2021).", "Spin–orbit coupling is left out, which can move the gradients at and beside Pt. In our tests it moved some heavy elements' by next to nothing, and Bi's in Bi₂Se₃ by over half.", "We haven't compared a gradient at Pt with measurement, so the known error doesn't cover it."], "caution": "Some of these results are doubtful; see the notes after them.", "values": {"sites": {"Pt": {"Vzz_1e21_V_per_m2": 14.8, "asymmetry": 0.5, "Vzz_axis": "along c"}, "Zn": {"Vzz_1e21_V_per_m2": -3.54, "asymmetry": 0.0, "isotope": "67Zn", "quadrupole_coupling_size_MHz": 10.5, "highest_NQR_line_MHz": 3.14}, "Ga": {"Vzz_1e21_V_per_m2": -2.75, "asymmetry": 0.0, "isotope": "69Ga", "quadrupole_coupling_size_MHz": 11.4, "highest_NQR_line_MHz": 5.68}}}, "structure": {"cell": {"a": 4, "c": 3.604}, "sites": [["Pt", "2e", 0, 0.5, 0.5], ["Zn", "1a", 0, 0, 0], ["Ga", "1c", 0.5, 0.5, 0]], "relaxed_in": "r²SCAN", "starting_structure": "a calculated one, made by putting other elements into a structure from the Materials Project or the Crystallography Open Database and relaxing it with the learned potential PET-OMat"}, "ground_state": {"method": "r²SCAN", "program": "dft", "energy_above_hull_meV_per_atom": 58, "magnetic_order": "none"}, "notes_on_the_results": {"notes": ["By Löwdin's projections in the DFT code, Pt's d orbitals hold 9.12 electrons, and dxy + dx²−y² − (dxz + dyz)/2 − dz² is −0.05, with z along the axis of Vzz. These counts move charge from anions to cations, so they compare only between sites with like neighbours, and to about 0.03 electron. A positive imbalance makes Vzz more positive, but uneven p orbitals, which aren't counted, often outweigh it.", "The gradient at Pt is what is left of large parts that cancel.", "At Zn and Ga, a coarser mesh of k-points may change the gradient by up to a quarter, or by 0.04 × 10²¹ V/m² where it is small."]}, "run_times": {"this_property": ["r²SCAN single point with electric field gradients (4 atoms, 16,800 k-points): 87 s on 4 vCPUs (Intel Xeon).", "r²SCAN single point with electric field gradients on a coarser k-mesh as a check (4 atoms, 6,750 k-points): 20 s on 4 vCPUs (Intel Xeon).", "r²SCAN single point (4 atoms, 3,600 k-points): 14 s on 4 vCPUs (AMD EPYC).", "Together these used 8.1 vCPU-minutes."]}}